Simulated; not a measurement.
{"formula": "CsMgFe2I8", "space_group": "P1", "property": "magnetic ground state among collinear orders", "method": {"name": "r²SCAN+U+rVV10 (U = 2.5 eV on Fe)", "program": "dft", "known_error": "On oxides and halides with a U in our tests, it told rightly whether a magnet has a net moment or is an antiferromagnet in 158 of 184, missed measured ordered moments by 0.3 μB on average, and gave an order to 10 of 11 that really have none. Its competing phases and elements may have used any of our builds. Put on one zero, their energies agreed within 0.13 meV per atom in nine of ten, but about one magnetic run in fifty ended in another state."}, "notes": ["The moments are spins alone, and a site's is that within a sphere whose radius is about 0.4 of its atom's shortest bond.", "A label such as Fe1 counts that element's sites, in the structure's order.", "The values with spin–orbit coupling rest on a further run, with no atom moved and the spins started along c. All the others leave it out.", "In our tests on five chlorides and bromides, the gap in r²SCAN with a U was up to 1.5 eV too narrow.", "With spin–orbit coupling a gap in r²SCAN+U+rVV10 is usually too narrow, so it needn't be nearer the real one than the gap without.", "With a U, an order of the d orbitals can distort a crystal far more than it really does."], "caution": "Some of these results are doubtful; see the notes after them.", "structure": {"cell": {"a": 7.23, "b": 7.24, "c": 11.053, "alpha": 89.95, "beta": 71.25, "gamma": 60.18}, "sites": [["Cs", "1a", 0, 0, 0], ["Mg", "1a", 0.9851, 0.5068, 0.5292], ["Fe", "1a", 0.4894, 0.7553, 0.2675], ["Fe", "1a", 0.5023, 0.2459, 0.7549], ["I", "1a", 0.0996, 0.7789, 0.3418], ["I", "1a", 0.2112, 0.5738, 0.673], ["I", "1a", 0.3237, 0.3378, 0.0077], ["I", "1a", 0.4406, 0.1205, 0.3414], ["I", "1a", 0.5503, 0.8747, 0.6709], ["I", "1a", 0.6501, 0.6758, 0.0209], ["I", "1a", 0.782, 0.4381, 0.341], ["I", "1a", 0.9069, 0.2149, 0.6738]], "relaxed_in": "r²SCAN+U+rVV10 (U = 2.5 eV on Fe)", "starting_structure": "a calculated one from the Alexandria database"}, "values": {"magnetic_order": "antiferromagnetic", "kind_of_order_is_decided_in_this_method": true, "net_moment_μB_per_formula_unit": 0.0, "site_moments_μB": {"Fe1": [3.81, -3.81], "Fe2": [3.56, -3.56], "I6": [0.15, -0.15], "I3": [0.03, -0.03], "I4": [0.11, -0.11], "I7": [0.1, -0.1], "I1": [0.1, -0.1]}, "with_spin_orbit": {"sizes_of_spin_moments_μB": {"Fe": {"from": 3.56, "to": 3.79}}}, "without_it_on_the_same_k_points": {"sizes_of_spin_moments_μB": {"Fe": {"from": 3.56, "to": 3.81}}}, "list_of_orders": [{"order": "the ground state's order (spins opposed in none of the Fe1–Fe2 pairs at 6.50 Å, all at 6.53 Å, all at 6.69 Å and none at 6.72 Å)", "energy_meV_per_magnetic_atom": -6.8}, {"order": "spins opposed in all of the Fe1–Fe2 pairs at 6.50 Å, half at 6.53 Å, none at 6.69 Å and all at 6.72 Å", "energy_meV_per_magnetic_atom": -6.5}, {"order": "spins opposed in all of the Fe1–Fe2 pairs at 6.50 Å, half at 6.53 Å, all at 6.69 Å and all at 6.72 Å", "energy_meV_per_magnetic_atom": -6.1}, {"order": "spins opposed in none of the Fe1–Fe2 pairs at 6.50 Å, half at 6.53 Å, none at 6.69 Å and all at 6.72 Å", "energy_meV_per_magnetic_atom": -6.0}, {"order": "parallel spins", "energy_meV_per_magnetic_atom": 0}]}, "ground_state": {"method": "r²SCAN+U+rVV10", "program": "dft", "energy_above_hull_meV_per_atom": 68}, "notes_on_the_results": {"notes": ["By their coarse meshes of k-points, the list's energies can be several meV off.", "The crystal's relaxation began in space group R-3 with 12 atoms in the primitive cell, and didn't keep that symmetry.", "Spins are parallel out to 6.51 Å, and opposed in all of the Fe1–Fe2 pairs at 6.53 Å and in all at 6.68 Å. The spins form alternating (1 1 −1) layers, 4.9 Å apart. With its spins parallel, the net moment is 9.00 μB per formula unit, which counts the spin outside the spheres too.", "This is the lowest state found from 17 collinear starts. The list's distances and energies, per Fe, are from rougher runs with fewer k-points, on the structure relaxed from parallel spins. With the two compared states relaxed and with the full k-points, this state lies 6.9 meV per Fe below parallel spins. The list leaves out further states, from −5.7 up.", "The electrons with a U may settle in several states, and this is the lowest that a search found in this cell. The orbitals with a U have less symmetry than the starting structure, and the atoms were free to follow. A run that starts from free atoms' orbitals, with high parallel spins, ends instead in a metal. That lies 46 meV per atom above the lowest state that a search of the orbitals finds, with both on a starting guess that a learned potential had relaxed and DFT hadn't.", "The ground state's band edges weren't searched for again with spin–orbit coupling, so its gap with that may be too wide."]}}